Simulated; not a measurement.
{"formula": "YMg2Zn9", "space_group": "R-3m", "property": "electric field gradients and quadrupole couplings", "method": {"name": "r²SCAN", "program": "dft", "known_error": "In our tests on 74 crystals, 83 quadrupole couplings of various elements lay typically 10% from the measured ones, and within 25% four times in five, though small ones can be far off."}, "notes": ["The gradients are for atoms at rest. Vzz is the tensor's principal value of largest size. A coupling is the size of eQVzz/h, for the isotope's tabulated quadrupole moment Q (Stone, IAEA, INDC(NDS)-0833, 2021). A site's number counts its element's sites in the structure's order."], "caution": "Some of these results are doubtful; see the notes after them.", "values": {"sites": {"Y": {"Vzz_1e21_V_per_m2": 1.88, "asymmetry": 0.0}, "Mg": {"Vzz_1e21_V_per_m2": -0.15, "asymmetry": 0.0, "isotope": "25Mg", "quadrupole_coupling_size_MHz": 0.733, "highest_NQR_line_MHz": 0.22}, "Zn1": {"Vzz_1e21_V_per_m2": -3.68, "asymmetry": 0.0, "Vzz_axis": "along c", "isotope": "67Zn", "quadrupole_coupling_size_MHz": 10.8, "highest_NQR_line_MHz": 3.25}, "Zn2": {"Vzz_1e21_V_per_m2": -2.17, "asymmetry": 0.0, "Vzz_axis": "along c", "isotope": "67Zn", "quadrupole_coupling_size_MHz": 6.4, "highest_NQR_line_MHz": 1.92}, "Zn3": {"Vzz_1e21_V_per_m2": 0.9, "asymmetry": 0.43, "Vzz_axis": "towards a neighbouring Zn", "isotope": "67Zn", "quadrupole_coupling_size_MHz": 2.65, "highest_NQR_line_MHz": 0.769}}}, "structure": {"cell": {"a": 5.207, "c": 24.955}, "sites": [["Y", "3a", 0, 0, 0], ["Mg", "6c", 0, 0, 0.1414], ["Zn", "3b", 0, 0, 0.5], ["Zn", "6c", 0, 0, 0.3333], ["Zn", "18h", 0.1645, 0.8355, 0.2485]], "relaxed_in": "r²SCAN", "starting_structure": "a calculated one from the Alexandria database"}, "ground_state": {"method": "r²SCAN", "program": "dft", "energy_above_hull_meV_per_atom": 11, "magnetic_order": "none"}, "notes_on_the_results": {"notes": ["At Zn3, a coarser mesh of k-points changes the gradient by 13%.", "At Y and Mg, a coarser mesh of k-points may change the gradient by up to a quarter, or by 0.04 × 10²¹ V/m² where it is small."]}, "run_times": {"this_property": ["r²SCAN single point with electric field gradients (12 atoms, 1,323 k-points): 15 s on 16 vCPUs (AMD EPYC).", "r²SCAN single point with electric field gradients (12 atoms, 500 k-points): 20 s on 4 vCPUs (AMD EPYC).", "Together these used 5.3 vCPU-minutes."]}}